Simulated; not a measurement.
{"step": "CH3N* → CH3* + N*", "face": "Ru(10-11)", "about": "Part of a network of reactions for the thermal atomic layer deposition of Ru on itself. The slab was cut from the crystal at rev-vdW-DF2's lattice (a = 2.711, c = 4.276 Å), and is 6.5 Å thick, with its lowest 50% of atoms held. In rev-vdW-DF2 its surface energy is 10% above that of the lowest face that was tried, (0001). In rev-vdW-DF2's tests of this slab with Cl, CO and an adatom, a finer k-mesh than the energies' moved an energy of adsorption by up to 0.02 eV (1.0%), a wider cell (where the site was the same) by 0.008 eV (0.4%), and more held layers by 0.09 eV (4.8%), where the percentages are of those energies' mean size.", "method": "Plane-wave PAW DFT in our DFT code. rev-vdW-DF2 made the structures and vibrations, from starts that learned potentials proposed, and r²SCAN+rVV10, optB88-vdW and RPBE are single points on those structures. optB88-vdW is close kin to rev-vdW-DF2, so their agreement shows little, and RPBE has no dispersion, so it binds large fragments too weakly. A star marks what is adsorbed. Each fragment is alone in its cell on a clean face, where a film that grows is crowded and rough. Energies are electronic, with no zero-point energy unless they say so. The slab is Ru56, with its lowest 28 atoms held, in a cell of 0.93 nm² by 22.5 Å, with a dipole correction. Its k-mesh is 2×2 shifted for structures and 3×3 for energies, which are extrapolated from a Gaussian smearing of 0.2 eV. Each energy had a search for lower electronic states. rev-vdW-DF2's also tested for a magnet, and the other methods have spin only where it found one. Wavenumbers are with the slab held still, so by the reduced mass the stretch of a bond to one of its atoms is too low, by up to about half where that atom is much the lighter. Reactants and products are each at their lowest found, and apart, from runs that aren't among those timed here. Atoms count as bonded within 1.22 times the sum of their covalent radii plus 0.1 Å, and hollows of different stacking aren't told apart.", "search": "The learned potential PET-MAD began 18 scans and 40 guesses with the bonds half made, and refined the lowest, which it also tried at 24 other places. Another learned potential climbed from 32 copies of the lowest tops. DFT tried 3 of the lowest paths, and a lower one may exist. Moves between sites and conformers are taken to be faster than the step. One calculator jumped between all these structures, which is the likely cause of any warning on its trajectory's energy.", "known_errors": ["Against 15 barriers of small molecules on Ru, Rh, Ir and NiAl, derived from measurements (three are those of functionals that match molecular beams, one of them RPBE), the mean absolute error was 0.41 eV (46% of the mean size) in rev-vdW-DF2, 0.50 (55%) in r²SCAN+rVV10, 0.35 (39%) in optB88-vdW and 0.16 (18%) in RPBE. On average rev-vdW-DF2 put the 7 from the gas 0.56 eV (77%) too low, the 5 splittings on the surface 0.29 eV (31%) too low and the 3 recombinations 0.28 eV (22%) too high. In rev-vdW-DF2, 29 differences between them of over 0.2 eV (0.87 on average) were 58% off, and 86% had the right sign. So rev-vdW-DF2 missed our pass mark (0.2 eV and 25%, with differences under 50% off and 85% right in sign). RPBE met it. Trends between faces are barely tested. No measured case had a halogen, a precursor or a large ligand, or was on Mo or a silicide.", "A random 162 steps were searched again on PET-MAD alone, about three times as hard and from another seed. In rev-vdW-DF2 its top was over 0.1 eV lower (about 14% of a typical barrier) in 24, and that much higher in 11. Only 10 of the lower ones were converged saddles that lead to the products, and those were at most 0.5 eV lower.", "As a test of the program alone, VASP made r²SCAN+rVV10 single points on the same structures for 1099 steps of smaller fragments without spin. Its barriers differed from our DFT code's by a mean 0.004 eV (0.6% of their mean size), and by at most 0.03."], "outcome": "The top is a saddle that was converged on DFT's forces, with a negative curvature along its mode. DFT relaxations from its two sides gave the structures before and after it. Those could stop at 0.05 eV/Å, so either may be a shelf and no true minimum.", "top_above_the_reactants_eV": {"rev-vdW-DF2": 1.68, "r²SCAN+rVV10": 1.72, "optB88-vdW": 1.7, "RPBE": 1.8, "range": "0.12 eV, 7% of their mean size (0.04 eV without RPBE)"}, "reaction_energy_eV": {"rev-vdW-DF2": -0.22, "r²SCAN+rVV10": -0.39, "optB88-vdW": -0.09, "RPBE": 0.04, "range": "0.43 eV, 232% of their mean size (0.30 eV without RPBE)", "signs": "differ, but only by RPBE's"}, "rates": {"about": "By transition-state theory, at kT/h over the highest in free energy of the top and the two sides, with no tunnelling, diffusion or count of equivalent paths. Where two fragments meet, a constant is per site, and is to be multiplied by both coverages. The adsorbate's atoms vibrate harmonically on a rigid slab, with imaginary modes and those under 50 cm⁻¹ raised to that, which understates the entropy of what is loosely bound.", "°C": [200, 300, 400], "forward": {"rev-vdW-DF2_zero_point_change_to_the_top_eV": -0.14, "rev-vdW-DF2_prefactor_over_the_top_at_300_°C_per_s": "2.2e+13", "log10_rate_constant_per_s": {"rev-vdW-DF2": [-3.2, -0.2, 1.9], "r²SCAN+rVV10": [-3.6, -0.5, 1.6], "optB88-vdW": [-3.5, -0.4, 1.7], "RPBE": [-4.5, -1.3, 1.0], "range": [1.3, 1.1, 0.9], "range_without_RPBE": [0.4, 0.3, 0.3]}}, "backward": {"rev-vdW-DF2_zero_point_change_to_the_top_eV": 0.04, "rev-vdW-DF2_prefactor_over_the_top_at_300_°C_per_s": "2.9e+13", "log10_rate_constant_per_s": {"rev-vdW-DF2": [-7.2, -3.6, -1.0], "r²SCAN+rVV10": [-9.4, -5.4, -2.6], "optB88-vdW": [-6.1, -2.6, -0.2], "RPBE": [-5.8, -2.4, 0.0], "range": [3.6, 3.0, 2.6], "range_without_RPBE": [3.3, 2.8, 2.4]}}}, "in_rev-vdW-DF2": {"apart": {"CH3N*": "N to 3 Ru", "CH3*": "C to 3 Ru", "N*": "N to 4 Ru"}, "along_the_path": {"before": {"eV_against_the_top_on_the_structures_mesh": -1.56, "parting_C1–N5_Å": 1.48, "bonded": "N to 4 Ru"}, "top": {"eV_against_the_top_on_the_structures_mesh": 0.0, "parting_C1–N5_Å": 2.04, "bonded": "C to 1 Ru; N to 4 Ru"}, "after": {"eV_against_the_top_on_the_structures_mesh": -1.77, "parting_C1–N5_Å": 3.76, "bonded": "C to 3 Ru; N to 4 Ru"}}, "at_the_top": {"bonds_to_the_slab_Å": {"C1–Ru(s)": [2.34], "N5–Ru(s)": [1.99, 2.04, 2.15, 2.15]}, "own_bonds_Å": {"C1–H2": 1.11, "C1–H3": 1.09, "C1–H4": 1.09}, "bader_charge_e": -0.8, "bader_charges_e": {"C1": -0.1, "H2": 0.05, "H3": 0.05, "H4": 0.06, "N5": -0.87}, "work_function_eV": {"clean": 5.2, "with_it": 4.77}, "d_band_centre_of_the_bonded_atoms_when_clean_eV": -1.38, "largest_move_of_a_slab_atom_Å": 0.1, "wavenumbers_cm-1": "576i 100 131 198 271 324 453 631 761 1076 1323 1379 2834 3068 3152", "structure_Å": "C1 0.00 0.00 2.34; H2 -0.74 0.83 2.32; H3 -0.41 -0.90 2.80; H4 0.97 0.32 2.73; N5 0.83 -0.97 0.75; Ru(s) -0.44 0.41 0.08; Ru(s) 2.20 0.36 -0.24; Ru(s) 2.19 -2.31 -0.23; Ru(s) -0.46 -2.38 0.04"}}, "run_times": ["a search for a fragment's poses with the learned potential PET-MAD (61 atoms): 90 s on 16 vCPUs (Intel Xeon).", "a search for a step's saddles with the learned potential PET-MAD (61 atoms): 1,313 s on 16 vCPUs (Intel Xeon).", "rev-vdW-DF2 search for a saddle and its ends in our DFT code, with the learned potential PET-MAD choosing the steps (61 atoms): 545 s on 16 vCPUs (AMD EPYC).", "rev-vdW-DF2 relaxation of a slab in our DFT code (56 atoms): 27 s on 16 vCPUs (AMD EPYC).", "rev-vdW-DF2 single point on a slab in our DFT code, with a search for lower electronic states, 3 runs (56 to 61 atoms): 19 to 282 s each on 16 vCPUs (AMD EPYC).", "r²SCAN+rVV10 single point on a slab in our DFT code, with a search for lower electronic states, 2 runs (56 to 61 atoms): 134 to 176 s each on 16 vCPUs (AMD EPYC).", "optB88-vdW single point on a slab in our DFT code, with a search for lower electronic states, 2 runs (56 to 61 atoms): 45 to 81 s each on 16 vCPUs (AMD EPYC, Intel Xeon).", "RPBE single point on a slab in our DFT code, with a search for lower electronic states, 2 runs (56 to 61 atoms): 33 to 65 s each on 16 vCPUs (AMD EPYC, Intel Xeon).", "searches for saddles and their ends with a learned potential, and not DFT (61 atoms): 16 s on one shared H100.", "rev-vdW-DF2 force constants of an adsorbate by finite differences in our DFT code (61 atoms): 363 s on 16 vCPUs (AMD EPYC)."]}